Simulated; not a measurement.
{"formula": "TbRuGe", "space_group": "Pnma", "property": "electric field gradients and quadrupole couplings", "method": {"name": "r²SCAN", "program": "our DFT code", "known_error": "In our tests on 74 crystals, 83 quadrupole couplings of various elements lay typically 10% from the measured ones, and within 25% four times in five, though small ones can be far off."}, "notes": ["The gradients are for atoms at rest. Vzz is the tensor's principal value of largest size. A coupling is the size of eQVzz/h, for the isotope's tabulated quadrupole moment Q (Stone, IAEA, INDC(NDS)-0833, 2021).", "In our tests on five metals of lanthanides with 4f in the core, each relaxed in both codes, our DFT code's and VASP's gradients at atoms other than the lanthanide and Pt differed by up to a quarter, and small ones and their asymmetries by more.", "Any hyperfine field from the 4f moments of Tb is left out.", "The remaining notes are on the crystal's structure and ground state.", "A real form can lie above another if it is made at high pressure or temperature. DFT can also misrank two forms, as r²SCAN puts rutile above anatase, and hcp Co above bcc.", "Tb is calculated as trivalent, with its 4f electrons held in the core, so their moment and levels are left out. Its PAW file is pslibrary's, regenerated with an added f projector that was set by agreement with VASP."], "caution": "Some of these results are doubtful; see the notes after them.", "values": {"sites": {"Tb": {"Vzz_1e21_V_per_m2": null}, "Ru": {"Vzz_1e21_V_per_m2": 7.06, "asymmetry": 0.16, "isotope": "101Ru", "quadrupole_coupling_size_MHz": 78.5, "highest_NQR_line_MHz": 23.4}, "Ge": {"Vzz_1e21_V_per_m2": 5.73, "asymmetry": 0.31, "Vzz_axis": "at 57° to its shortest bond (to Ru)", "isotope": "73Ge", "quadrupole_coupling_size_MHz": 27.2, "highest_NQR_line_MHz": 4.49}}}, "structure": {"cell": {"a": 7.054, "b": 4.438, "c": 7.155}, "sites": [["Tb", "4c", 0.0178, 0.25, 0.1911], ["Ru", "4c", 0.3471, 0.25, 0.9354], ["Ge", "4c", 0.2002, 0.25, 0.6062]], "relaxed_in": "r²SCAN", "starting_structure": "a calculated one from the Materials Project"}, "ground_state": {"method": "r²SCAN", "program": "our DFT code", "energy_above_hull_meV_per_atom": 51, "magnetic_order_without_4f_moments": "none"}, "notes_on_the_results": {"notes": ["In 10²¹ V/m², Vzz comes out as +6.72 (asymmetry 0.47) at Tb. That isn't given as a value, since the 4f electrons are frozen as a round shell, which leaves out their own gradient.", "By Löwdin's projections, Ge's p orbital along the axis of Vzz holds 0.95 electrons, and the two across it 1.00 each on average. These counts move charge from anions to cations, so they compare only between sites with like neighbours, and to about 0.03 electron. In our tests an imbalance of under 0.2 electron followed the gradient poorly.", "At Ru, a coarser mesh of k-points may change the gradient by up to a quarter, or by 0.04 × 10²¹ V/m² where it is small.", "The remaining notes are on the crystal's structure and ground state.", "The crystal lies 51 meV per atom above another structure of this formula, one from Alexandria in space group I4/mmm."]}, "run_times": {"this_property": ["Our DFT code, r²SCAN single point with electric field gradients, 2 runs (12 atoms): 10 s (400 k-points) and 16 s (882 k-points) on 16 vCPUs (AMD EPYC).", "Our DFT code, r²SCAN single point (12 atoms, 400 k-points): 18 s on 16 vCPUs (AMD EPYC).", "Together these used 12 vCPU-minutes."]}}